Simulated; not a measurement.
{"formula": "Mn2Pt9Cu", "space_group": "P4/mmm", "property": "Bader charges", "method": {"name": "r²SCAN, with Bader's analysis of the density", "program": "our DFT code", "known_error": "In our tests on over 100 crystals, our DFT code's and VASP's mean charges of an element differed by 0.01 e in the median, and by about 0.3 e at most, in perchlorates, where our DFT code's match a calculation with all the electrons."}, "notes": ["Sites are numbered by element in the order of the structure's list, and are given only where an element's atoms differ by 0.05 e or more.", "A Bader charge is not an oxidation state: in a salt it's usually smaller, and in an alloy it also counts how the atoms share the space.", "Our own script averages the atoms' charges, and gives any maximum of the density on a bond between two like atoms of a non-metal or metalloid to those atoms.", "Electrons between the atoms, as in an electride, count as an atom's unless the density has a maximum there.", "The values leave out spin–orbit coupling.", "The remaining notes are on the crystal's structure and ground state.", "r²SCAN can give a metal moments that are too large, or that the real one lacks, and can choose the wrong order."], "structure": {"cell": {"a": 3.898, "c": 11.668}, "sites": [["Mn", "2g", 0, 0, 0.331], ["Pt", "1c", 0.5, 0.5, 0], ["Pt", "2e", 0, 0.5, 0.5], ["Pt", "2h", 0.5, 0.5, 0.3323], ["Pt", "4i", 0, 0.5, 0.1645], ["Cu", "1a", 0, 0, 0]], "relaxed_in": "r²SCAN", "starting_structure": "a calculated one from the Alexandria database"}, "values": {"mean_charges_e": {"Mn": 1.13, "Pt": -0.31, "Cu": 0.5}, "charges_of_unlike_sites_e": {"Pt1": -0.18, "Pt2": -0.37, "Pt3": -0.37, "Pt4": -0.28}, "mean_basin_volumes_Å3": {"Mn": 9.5, "Pt": 16.5, "Cu": 10.0}}, "ground_state": {"method": "r²SCAN", "program": "our DFT code", "energy_above_hull_meV_per_atom": 3, "magnetic_order": "antiferromagnetic"}, "run_times": {"this_property": ["Our DFT code, r²SCAN single point with Bader charges (24 atoms, 324 k-points, spin-polarised): 2.3 min on 16 vCPUs (AMD EPYC)."]}}